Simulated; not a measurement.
{"formula": "Sc2SbAs", "space_group": "P6_3/mmc", "property": "barrier to an atom's migration", "of": {"atom": "Sc", "mechanism": "interstitial", "path": "the easiest"}, "method": {"name": "r²SCAN in a supercell, on paths from nudged elastic bands in the learned potential PET-MAD", "program": "The DFT code, with UPET 0.3.1 and ASE 3.30 for the paths", "known_error": ""}, "notes": ["The barrier is the least energy, above the lowest form of one isolated interstitial, at which the hops that were found join into an endless path. The energy to make the interstitial, its binding to other defects, and zero-point motion are left out.", "The supercell has 72 atoms and repeats every 12.0 Å, with the crystal's lattice held. The interstitial is neutral, since the crystal is a metal.", "The potential's own figures, the hops' lengths and the size corrections come from structures that the learned potential PET-MAD relaxed and DFT didn't. The potential was trained on r²SCAN.", "Each energy has its own size correction, for the strain between the defect and its periodic copies, which the potential finds in a cell of 216 atoms.", "The search follows a limited number of forms and hops, and can miss a lower path.", "Fixed settings of the search for hops, unless a run says otherwise: BFGS relaxes the defect's forms to 0.015 eV/Å or for 150 steps, whichever comes first. Each hop is first relaxed halfway along, in up to 5 of the roomiest ways past the atoms in between. Only hops that may bear on a barrier, and a few more, get a band, by one of those ways. Another way gets one only if its middle lies below that band's top, so a lower way can be missed. A band starts with 5 to 9 images between its ends, and has springs of 1 eV/Å² and the improved tangent. FIRE moves it to 0.3 eV/Å or for 25 steps, and then, with its top image climbing and looser limits for the others, to 0.04 eV/Å or for 80 steps. A band that passes a resting place is split there. A top image that hasn't settled is then moved on its own, by BFGS. A hop is given up if its ends relax to other places, if over 0.12 eV/Å is left on its top image, or if an atom jumps over 2.2 Å between images. In a larger cell BFGS relaxes each form and saddle to 0.01 eV/Å or for 110 steps, with a saddle kept from moving along its unstable mode, or along its band if none is found. It counts as lost there if its fastest atom's distance to one of its 4 nearest neighbours changes by over 0.3 Å. Any band still running 120 minutes into the search is stopped, and so is any relaxation at 180 minutes.", "Fixed settings of the denser bands in PET-MAD: up to 12 hops that still have no saddle, and may decide the easiest path or the barrier that was asked for, get such bands from two starts, and keep the lower. Those have 7 to 35 images between their ends, whatever number the run has set, and springs of 5 eV/Å². FIRE moves them whole for up to 250 steps, and only then do their top images climb, by BFGS. They are given up 220 minutes into the search, and in this potential the search's other two limits on time are 180 minutes longer than usual.", "Fixed settings of DFT's correction of a hop: it takes up to 10 quasi-Newton steps, which start from the potential's force constants and move no atom over 0.2 Å. They end once the next is predicted to change the energy by under 0.02 eV, or 0.06 after the last that is allowed, and that change is added. A saddle whose first forces reach 0.15 eV/Å (rms) is also tested by a step off it, if any step is left.", "The values leave out spin–orbit coupling."], "caution": "Some of these results are doubtful; see the notes after them.", "structure": {"cell": {"a": 3.996, "c": 13.322}, "sites": [["Sc", "4f", "1/3", "2/3", 0.6133], ["Sb", "2c", "1/3", "2/3", 0.25], ["As", "2a", 0, 0, 0]], "relaxed_in": "r²SCAN", "starting_structure": "a calculated one from the Alexandria database"}, "values": {"barrier_eV": 2.12, "path_crosses_the_crystal": "in the ab plane", "hops_calculated_in_DFT": [{"between": "two like interstitial sites", "atoms_move_by_Å": [2.74, 2.74], "saddle_above_the_lowest_form_eV": 2.12}], "neighbours_of_the_atom_that_moves_farthest": {"at_the_limiting_saddle": "1 As at 2.56 Å and 3 Sb at 2.62 to 2.87 Å", "nearest_other_atom_there": "Sc at 2.98 Å", "nearest_As_there_had_they_not_moved": "2.47 Å", "nearest_As_when_it_is_on_its_lattice_site": "3 at 2.76 Å"}, "size_correction_in_the_barrier_eV": -0.06, "by_the_learned_potential_alone": {"barrier_eV": 2.24, "energies_along_the_limiting_hop_without_size_correction_eV": [0.0, 0.39, 1.36, 2.09, 2.3, 2.15, 1.44, 0.41, 0.0], "limiting_hop_bows_by_Å": 0.2}}, "ground_state": {"method": "r²SCAN", "program": "dft", "energy_above_hull_meV_per_atom": 9, "magnetic_order": "none"}, "notes_on_the_results": {"notes": ["As the potential relaxes it, without DFT, the interstitial is at (0.00, 0.00, 0.22), with 3 Sb at 2.62 Å, 1 As at 2.78 Å and 6 Sc at 2.98 to 3.28 Å.", "As the potential relaxes it, the interstitial has equivalent places 0.7 Å apart, which the search counts as one. No saddle was sought for the step between them, so if the path needs that step, the barrier may be higher.", "On the potential's interstitial and saddle, r²SCAN found forces of 0.06 eV/Å (rms). Relaxing them in r²SCAN moved atoms by up to 0.10 Å. That took 1 step for the interstitial and 1 step for the saddle.", "Of 8 candidate hops, the potential has a finished band for each. With no correction for the cell's size, it has the limiting hop's top at 2.30 eV. The lowest hops that this calculation left to the potential are one in which 2 atoms move together, by 4.85 and 2.74 Å, with its top at 2.83 eV; one in which 2 atoms move together, by 5.06 and 2.74 Å, at 2.86 eV; another in which 2 atoms move together, by 5.06 and 2.74 Å, at 2.87 eV.", "Joining hops into one network in all three directions takes 2.64 eV, by a calculation that rests partly on structures which only the potential relaxed.", "In the supercell the potential has 2.30 eV for the saddle that limits its own easiest path, and on the same structures, with no atom moved, a second potential, PET-OMat, has 2.13 eV."]}, "run_times": {"this_property": ["The learned potential PET-MAD, relaxations and nudged elastic bands for an interstitial's hops, then single points of the smaller cell in PET-OMat (73 atoms, at least 8 paths, minima and saddles relaxed again with 217 atoms): 34 min on 16 vCPUs (Intel Xeon).", "The learned potential PET-MAD, finite-difference Hessian to precondition DFT's steps, 2 runs (73 atoms): 48 to 51 s each on 4 vCPUs (Intel Xeon).", "r²SCAN single point, 4 runs (73 atoms, 4×4×4 k-mesh): 82 s to 4.8 min each on 16 vCPUs, summing to 10 min.", "Together these used 12 vCPU-hours."]}}